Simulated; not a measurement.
{"formula": "K3Ba2AmO6", "space_group": "C2/m", "property": "effective masses", "method": {"name": "r²SCAN without spin–orbit coupling or phonons, as the bare bands' conductivity masses, averaged over each edge's carriers at 300 K", "program": "The DFT code and BoltzTraP2 26.3.1"}, "notes": ["A carrier's mass is the harmonic mean over directions.", "The distance to the next band is the least at one k-point, among the states within 0.1 eV of the edge.", "A density-of-states mass is that of one band with both spins which would hold as many carriers.", "The moments are held in their order, which a real crystal may have lost at 300 K. Another order, even of nearly the same energy, can halve or double a heavy mass.", "In reality an actinide's 5f bands are much changed by spin–orbit coupling and by correlation, which are left out, so the figures for any edge that is made of them are only a rough guide.", "Coordinates of k are in the reciprocal axes of the conventional cell.", "The remaining notes are on the crystal's structure and ground state.", "Nearly all the compounds of Am from which the hull is built are copies of like elements' compounds, so a missing competing phase is likelier than usual.", "A partly filled 5f shell has several states in r²SCAN, and a calculation can end in one that is up to 0.1 eV per atom above the lowest, with another gap and another ranking of the magnetic orders. In our tests against measurement, r²SCAN bound trivalent americium too weakly, by about 0.8 eV for each Am atom, and tetravalent by 0.4. So it can make americium divalent where it really isn't.", "r²SCAN puts the filled 5f levels of americium too high and the empty ones too low, so the real gap may be much wider than r²SCAN's, as it was by 1.5 to 2 eV in our tests of three dioxides.", "With spin–orbit coupling a gap in r²SCAN is usually too narrow, so it needn't be nearer the real one than the gap without.", "r²SCAN can choose the wrong magnetic order, or give one to a crystal that really has none."], "caution": "Some of these results are doubtful; see the notes after them.", "structure": {"cell": {"a": 6.543, "b": 11.375, "c": 6.544, "beta": 109.7}, "sites": [["K", "2a", 0, 0, 0], ["K", "4g", 0, 0.3426, 0], ["Ba", "4h", 0, 0.1674, 0.5], ["Am", "2d", 0, 0.5, 0.5], ["O", "4i", 0.2881, 0, 0.6928], ["O", "8j", 0.2033, 0.3626, 0.6987]], "relaxed_in": "r²SCAN", "starting_structure": "a guess, made by putting other elements into another crystal's structure, with its cell estimated from like compounds, by learned potentials and a fit to DFT's volumes"}, "values": {"electron_mass_mₑ": 5.9, "electron_masses_by_direction_mₑ": {"at 11° from [101]": 4.4, "at 11° from [10−1]": 5.8, "along b": 9.1}, "electron_density_of_states_mass_mₑ": 7.3, "effective_density_of_conduction_states_at_300_K_per_cm3": 4.9e+20, "conduction_bottom_at": "zone-boundary point k = (0, 1, 0)", "distance_to_the_next_conduction_band_of_its_spin_eV": 0.01, "distance_to_the_conduction_bottom_of_the_other_spin_eV": 1.65, "hole_mass_mₑ": 7.4, "hole_masses_by_direction_mₑ": {"at 2° from a": 5.3, "along b": 7.2, "at 2° from the normal to the ab plane": 13}, "hole_density_of_states_mass_mₑ": 9.1, "effective_density_of_valence_states_at_300_K_per_cm3": 6.9e+20, "valence_top_at": "zone-boundary point k = (0.5, 0.5, −0.5)", "distance_to_the_next_valence_band_of_its_spin_eV": 0.0, "distance_to_the_valence_top_of_the_other_spin_eV": 0.93}, "ground_state": {"method": "r²SCAN", "program": "dft", "energy_above_hull_meV_per_atom": 0, "magnetic_order": "ferromagnetic", "kind_of_order_is_decided_in_this_method": false}, "notes_on_the_results": {"notes": ["The gap of these bands, 1.30 eV, is well under HSE06's, 2.71, so their edges may be other states than the real ones, or have other shapes.", "The remaining notes are on the crystal's structure and ground state.", "The ground state's moments on americium are the spins alone, without the orbital moments that spin–orbit coupling brings. The real moments on americium, and their order, may be quite different, or they may vanish.", "The magnetic order is undecided, since the lowest states are too close to rank with confidence.", "The gap depends on the order: in r²SCAN and on the same k-points, another state, with opposed spins and no net moment, has a gap that is 0.10 eV wider."], "on_the_method": {"known_error": "We have no test on magnets or on bands as narrow as its electrons' and holes', whose masses depend strongly on the functional, and whose real carriers often hop as small polarons."}}, "run_times": {"this_property": ["r²SCAN single point with band energies, 6 runs (12 atoms, 192 k-points, spin-polarised): from 26 s (bands at 1 k-point) to 98 s (bands at 320 k-points) on 16 vCPUs, summing to 4.7 min.", "BoltzTraP2, band interpolation and Boltzmann transport (12 atoms, 7 bands, 443 irreducible k-points): 7 s on 4 vCPUs (AMD EPYC).", "Together these used 75 vCPU-minutes."]}}